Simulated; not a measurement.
{"formula": "RhPt5", "space_group": "C2/m", "property": "relaxed structure and formation energy", "method": {"name": "r²SCAN", "program": "dft", "known_error": "On alloys and other crystals with few anions or none in our tests, it missed measured formation enthalpies by 0.05 eV per atom and volumes by 1.5% on average. Its competing phases and elements may have used any of our builds. Put on one zero, their energies agreed within 0.13 meV per atom in nine of ten, but about one magnetic run in fifty ended in another state."}, "notes": ["A learned potential took the relaxation's first steps, and DFT finished it. No distortion of lower symmetry was looked for, except any that an order of spins or orbitals brings, so the crystal may be unstable against one.", "The values with spin–orbit coupling rest on a further run, with no atom moved and the spins started along c. All the others leave it out.", "The hull is built from a list of measured and predicted phases of these elements, in the same method. Most of those were relaxed by a learned potential and then loosely by DFT, which in a few left the potential's cell as it was.", "In our tests the cohesive energies of 22 transition metals missed by 0.4 eV per atom on average, and a compound carries its elements' errors in proportion.", "The states at the Fermi level are averaged over about 0.1 eV.", "A label such as Pt1 counts that element's sites, in the structure's order.", "The formation energy is relative to fcc Rh and fcc Pt.", "The magnetic orders were compared without spin–orbit coupling, which is strong on Rh, and can change which is lowest.", "r²SCAN can give a metal moments that are too large, or that the real one lacks, and can choose the wrong order."], "caution": "Some of these results are doubtful; see the notes after them.", "values": {"formation_energy_eV_per_atom": -0.01, "energy_above_hull_meV_per_atom": 7, "cohesive_energy_eV_per_atom": 5.65, "band_gap_eV": 0.0, "states_at_fermi_level_per_eV_per_atom": 1.24, "unenhanced_sommerfeld_coefficient_mJ_per_K2_per_mol_of_atoms": 2.93, "density_g_per_cm3": 19.74, "volume_Å3_per_atom": 15.12, "magnetic_order": "ferromagnetic", "kind_of_order_is_decided_in_this_method": true, "net_moment_μB_per_formula_unit": 3.05, "formation_energy_with_spin_orbit_eV_per_atom": -0.011, "band_gap_with_spin_orbit_eV": 0.0, "states_at_fermi_level_with_spin_orbit_per_eV_per_atom": 1.29, "dimensions_of_bonding": 3, "is_polar": false, "nearest_neighbours_Å": {"Pt–Pt": 2.75, "Rh–Pt": 2.75}, "neighbours": {"Rh": "10 Pt (4 at 2.75, 4 at 2.76 and 2 at 2.77 Å) and 2 Rh at 2.77 Å [cuboctahedron]", "Pt1": "10 Pt (4 at 2.76 and 6 at 2.77 Å) and 2 Rh at 2.77 Å [cuboctahedron]", "Pt2": "10 Pt at 2.75 to 2.83 Å and 2 Rh at 2.75 Å [cuboctahedron]", "Pt3": "10 Pt at 2.75 to 2.81 Å and 2 Rh at 2.76 Å [cuboctahedron]"}, "lowest_mixture_of_other_formulas": [{"formula": "RhPt4", "space_group": "I4/m", "share_of_atoms": 0.833, "formation_energy_eV_per_atom": -0.02, "structure_is_from": "Alexandria"}, {"formula": "Pt", "share_of_atoms": 0.167}], "energy_above_that_mixture_meV_per_atom": 7}, "structure": {"cell": {"a": 12.139, "b": 2.771, "c": 5.542, "beta": 103.21}, "sites": [["Rh", "2a", 0, 0, 0], ["Pt", "2c", 0, 0, 0.5], ["Pt", "4i", 0.3356, 0, 0.6698], ["Pt", "4i", 0.3349, 0, 0.1658]], "relaxed_in": "r²SCAN", "before_relaxation": {"source": "a calculated one from the Alexandria database", "space_group": "C2/m", "cell": {"a": 12.129, "b": 2.786, "c": 5.628, "beta": 103.34}, "sites": [["Rh", "2a", 0, 0, 0], ["Pt", "2c", 0, 0, 0.5], ["Pt", "4i", 0.3342, 0, 0.6694], ["Pt", "4i", 0.3351, 0, 0.1652]]}}, "notes_on_the_results": {"notes": ["Another structure of this formula, one from Alexandria in space group P4/mmm, lies 1 meV per atom below the crystal, which counts as a tie, and has nearly the same volume."]}, "run_times": {"relaxation_and_ground_state": ["The learned potential PET-MAD, first guess at the structure, which DFT may not use (6 atoms): 10 s on 4 vCPUs (AMD EPYC).", "r²SCAN single point, 12 runs (6 atoms): from 25 s (96 k-points, spin-polarised) to 61 s (525 k-points, spin-polarised, light settings) on 4 vCPUs (Intel Xeon), summing to 7.2 min.", "r²SCAN single point, 19 runs (spin-polarised): from 5 s to 54 s (both of those: 12 atoms, 280 k-points, light settings) on 16 vCPUs, summing to 8.3 min.", "r²SCAN relaxation, 5 runs: from 9 s (6 atoms, 450 k-points, 5 steps) to 85 s (12 atoms, 486 k-points, spin-polarised, 5 steps) on 16 vCPUs (Intel Xeon), summing to 2.6 min.", "r²SCAN single point with band energies (6 atoms, 972 k-points, bands at 614 k-points, spin-polarised): 60 s on 16 vCPUs (Intel Xeon).", "r²SCAN single point with density of states (6 atoms, 270 k-points, 2,160-point k-mesh for the density of states, spin-polarised): 13 s on 16 vCPUs (Intel Xeon).", "r²SCAN+SOC single point with density of states (6 atoms, 270 k-points, 2,160-point k-mesh for the density of states): 35 s on 16 vCPUs (AMD EPYC).", "Together these used 3.9 vCPU-hours."]}}